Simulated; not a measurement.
{"formula": "Mg3Ga2S6", "space_group": "R3", "property": "electronic permittivity and Born charges", "method": {"name": "HSE06 perturbation theory, with the ions held, on the structure from r²SCAN", "program": "dft", "known_error": "In our tests of HSE06 on 19 crystals without moments, the electronic permittivity was typically 2% from the measured one, and at worst 35% too low."}, "notes": ["The indices and the reflectance, at normal incidence, hold well below the gap and above the vibrations, and the polarisability is by Clausius and Mossotti's relation. A single permittivity is a mean over directions, and the single index and the reflectance follow from the mean electronic permittivity. The principal indices are listed lowest first, and the birefringence is their spread.", "Tensors have x along a and y in the plane of a and b, and a Born tensor is that of the atom at its site's listed position, with a row for each direction of the field. An element's sites are numbered in the structure's order.", "The structure's stability wasn't tested in HSE06.", "The remaining notes are on the crystal's structure and ground state.", "The gap in r²SCAN is typically 20 to 30% too narrow, by our tests."], "caution": "Some of these results are doubtful; see the notes after them.", "structure": {"cell": {"a": 6.847, "c": 18.776}, "sites": [["Mg", "9b", 0.0048, 0.3163, 0], ["Ga", "3a", 0, 0, 0.1697], ["Ga", "3a", 0, 0, 0.5062], ["S", "3a", 0, 0, 0.2916], ["S", "3a", 0, 0, 0.6289], ["S", "3a", 0, 0, 0.9505], ["S", "9b", 0.0366, 0.3352, 0.1314]], "relaxed_in": "r²SCAN", "starting_structure": "a calculated one, made by putting other elements into a structure from the Materials Project or the Crystallography Open Database and relaxing it with the learned potential PET-OMat"}, "values": {"electronic_permittivity": 4.26, "refractive_index": 2.06, "principal_refractive_indices": [2.057, 2.067, 2.067], "birefringence": 0.01, "reflectance_below_the_gap": 0.121, "electronic_polarisability_Å3_per_formula_unit": 31.6, "electronic_permittivity_tensor": [[4.27, 0, 0], [0, 4.27, 0], [0, 0, 4.23]], "born_charges_e": [{"site": "Mg", "mean": 1.94, "tensor": [[1.84, -0.03, 0.29], [-0.04, 1.86, 0], [0.25, -0.25, 2.1]]}, {"site": "Ga1", "mean": 2.69, "tensor": [[2.78, 0.58, 0], [-0.58, 2.78, 0], [0, 0, 2.51]]}, {"site": "Ga2", "mean": 2.66, "tensor": [[2.78, -0.58, 0], [0.58, 2.78, 0], [0, 0, 2.43]]}, {"site": "S1", "mean": -1.88, "tensor": [[-1.68, -0.03, 0], [0.03, -1.68, 0], [0, 0, -2.27]]}, {"site": "S2", "mean": -1.88, "tensor": [[-1.76, 0.06, 0], [-0.06, -1.76, 0], [0, 0, -2.11]]}, {"site": "S3", "mean": -1.76, "tensor": [[-1.94, -0.05, 0], [0.05, -1.94, 0], [0, 0, -1.39]]}, {"site": "S4", "mean": -1.88, "tensor": [[-1.14, -0.01, -0.33], [-0.01, -2.68, -0.08], [-0.27, 0.01, -1.83]]}]}, "ground_state": {"method": "r²SCAN", "program": "dft", "energy_above_hull_meV_per_atom": 54, "magnetic_order": "none"}, "notes_on_the_results": {"notes": ["Those differ slightly, which adds to the error of any difference between the runs, and can by itself fail a check.", "The field's k-mesh was a little too coarse. So HSE06's response is corrected by two thirds of the change that r²SCAN shows from that mesh to a converged one, since HSE06's electronic permittivity changed by about that share in our tests. Uncorrected, the mean electronic permittivity is 4.18."]}, "run_times": {"this_property": ["HSE06 single point (11 atoms, 16 k-points): 15 s on 16 vCPUs (Intel Xeon).", "HSE06 DFPT permittivity and Born charges with their ground state (11 atoms, 16 k-points): 6.4 min on 16 vCPUs (Intel Xeon).", "r²SCAN DFPT permittivity and Born charges with their ground state (11 atoms, 16 k-points): 1.9 min on 4 vCPUs (Intel Xeon).", "r²SCAN DFPT permittivity and Born charges with their ground state (11 atoms, 4×4×4 k-mesh, further k-points of its own for the field's response): 35 s on 4 vCPUs (AMD EPYC).", "Together these used 1.9 vCPU-hours."]}}